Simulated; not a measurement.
{"formula": "Ba2Ag3In4Sn", "space_group": "P-4m2", "property": "Mössbauer parameters", "of": {"nucleus": "119Sn"}, "method": {"name": "r²SCAN", "program": "dft", "known_error": "In our tests its isomer shifts missed 27 measured ones by 0.12 mm/s on average, and its splittings were typically a quarter off, and too large for tin(II)."}, "notes": ["The parameters are for atoms at rest. Velocities are for the γ ray of 23.87 keV. The splitting has the sign of eQVzz, for the excited level's tabulated quadrupole moment Q of −132 mb (Stone, IAEA, INDC(NDS)-0833, 2021).", "The isomer shift is against CaSnO₃ or SnO₂, from the density at the nucleus by a straight line that is fitted to the measured shifts of 27 sites. How well it ranks similar crystals hasn't been tested.", "Spin–orbit coupling is left out, which can move the gradients at and beside In and Sn. In our tests it moved some heavy elements' by next to nothing, and Bi's in Bi₂Se₃ by over half."], "values": {"sites": {"Sn": {"isomer_shift_mm_per_s": 2.14, "quadrupole_splitting_mm_per_s": 0.83, "Vzz_1e21_V_per_m2": -9.98, "asymmetry": 0, "Vzz_axis": "along c"}}}, "structure": {"cell": {"a": 4.776, "c": 12.102}, "sites": [["Ba", "2g", 0, 0.5, 0.254], ["Ag", "1a", 0, 0, 0], ["Ag", "2g", 0, 0.5, 0.6295], ["In", "1c", 0.5, 0.5, 0.5], ["In", "1d", 0, 0, 0.5], ["In", "2g", 0, 0.5, 0.8596], ["Sn", "1b", 0.5, 0.5, 0]], "relaxed_in": "r²SCAN", "starting_structure": "a calculated one from the Alexandria database"}, "ground_state": {"method": "r²SCAN", "program": "dft", "energy_above_hull_meV_per_atom": 40, "magnetic_order": "none"}, "notes_on_the_results": {"notes": ["By Löwdin's projections, Sn's valence shell holds 1.33 s and 2.73 p electrons, of which the p orbital along the axis of Vzz holds 0.95 electrons, and the two across it 0.89 each on average. These counts move charge from anions to cations, so they compare only between sites with like neighbours, and to about 0.03 electron. In our tests an imbalance of under 0.2 electron followed the gradient poorly. In a few test crystals an s electron was worth about +3.6 mm/s of shift, and a p electron −0.4."]}, "run_times": {"this_property": ["r²SCAN single point with electric field gradients, 2 runs (10 atoms): 22 s (726 k-points) and 31 s (1,440 k-points) on 16 vCPUs (AMD EPYC).", "r²SCAN single point (10 atoms, 324 k-points): 50 s on 4 vCPUs (AMD EPYC).", "Together these used 17 vCPU-minutes."]}}